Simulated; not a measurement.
{"formula": "Sr2Ga5Ge3", "space_group": "P-4m2", "property": "optical response and colour of a metal", "method": {"name": "r²SCAN", "program": "dft", "known_error": "In our tests on 21 metals, its reflectance near 633 nm missed the measured one by 4 percentage points in the median, but by 19 to 28 in copper, TiN and AuAl₂, and in an earlier test by 38 in VN."}, "notes": ["The spectrum is that of independent particles, without local fields or spin–orbit coupling. The free electrons' damping isn't calculated, but taken as 0.1 eV. The transitions between bands are smeared by 0.1 eV, and their lifetimes, which would smooth peaks and dips, are left out.", "A reflectance is a flat surface's at normal incidence, and the colour is that of its mirror reflection in daylight. They and ε are means over polarisations. The film is free-standing and has that mean ε, and the sunlight is AM1.5G. The sphere is far smaller than the wavelength, and a value for a range is a mean over photon energy. The dip is the lowest clear local minimum from 390 to 750 nm, and its place is only rough.", "The lowest plasmon is taken as the first energy at which ε₁ rises through zero with an ε₂ under 2, or under 5 if that zero is sharp. The strongest peak of energy loss can lie far higher. Over 8 eV ε₁ often grazes zero, so the plasmon can be many eV wide, and another zero could have counted. Its energy hasn't been tested against measurement."], "values": {"unscreened_plasma_energy_of_free_electrons_eV": 5.45, "least_unscreened_plasma_energy_over_polarisations_eV": 1.38, "polarisation_of_plasmon_and_onset": "across c", "lowest_plasmon_eV": 13.24, "interband_onset_eV": null, "reflectance_percent": {"450 nm": 64, "550 nm": 58, "633 nm": 60, "650 nm": 60}, "permittivity_at_633_nm": {"ε1": 1.9, "ε2": 23}, "dip_in_reflectance": {"wavelength_nm": 540, "reflectance_percent": 58}, "interband_ε2": {"0.5 eV": 48, "0.75 eV": 28, "1 eV": 34, "1.25 eV": 26, "1.5 eV": 24, "2 eV": 23, "3 eV": 19, "5 eV": 6.5}, "colour_CIELAB": {"L*": 81, "a*": 2, "b*": -4, "C*": 4}, "sunlight_absorbed_by_an_opaque_piece_percent": 36, "daylight_through_a_10_nm_film_percent": 18, "width_of_hyperbolic_range_eV": 0.11, "absorption_of_a_small_sphere_in_water_um2_per_um3": {"400 to 700 nm": 10, "700 to 1350 nm": 3.3}, "mean_interband_ε2_from_800_to_2500_nm": 30}, "structure": {"cell": {"a": 4.672, "c": 9.964}, "sites": [["Sr", "2g", 0, 0.5, 0.2469], ["Ga", "1a", 0, 0, 0], ["Ga", "1b", 0.5, 0.5, 0], ["Ga", "1c", 0.5, 0.5, 0.5], ["Ga", "2g", 0, 0.5, 0.8748], ["Ge", "1d", 0, 0, 0.5], ["Ge", "2g", 0, 0.5, 0.6203]], "relaxed_in": "r²SCAN", "starting_structure": "a calculated one from the Alexandria database"}, "ground_state": {"method": "r²SCAN", "program": "dft", "energy_above_hull_meV_per_atom": 85, "magnetic_order": "none"}, "notes_on_the_results": {"notes": ["The free electrons' plasma energy is 5.45 eV (6.6 across c and 1.4 along c). The plasmon is given for light polarised across c, where the crystal conducts best. With the transitions between bands, the lowest plasmon lies at 13.24 eV, where that polarisation's ε₁ rises through zero and ε₂, with the free electrons' part, is 0.19.", "Up to 8 eV, the mean ε₂ of the transitions between bands has a local peak of 27 at 2.5 eV. For light polarised across c, the ε₂ of the transitions between bands is already over 1 at 0.3 eV, the lowest energy that is looked at, so no onset is given. A clear window, in which it stays under 1 just above the plasmon, is looked for only where the plasmon lies under 5 eV.", "At 633 nm, by axis, ε is −8.2 + 22i across c and 22 + 24i along c. Depending on the polarisation, it reflects 63% across c and 53% along c, a contrast of 11 points by the unrounded values.", "The absorption of a small sphere of it in water has no strong, clear peak between 0.5 and 5 eV, but rises to 67 μm² per μm³ by 5 eV. The sphere's plasmon needs ε₁ near −3.5 and a small ε₂.", "From 0.69 eV to 0.80 eV the crystal is hyperbolic: ε₁ is negative for one polarisation and positive for another, and in both larger in size than ε₂. The loss matters least at 0.72 eV, where ε is −64 + 51i across c and 13 + 11i along c. Its lower end is set by the positive ε₁, and just beyond it ε is 12 + 12i along c. Its upper end is set by the negative ε₁, and just beyond it ε is −44 + 45i across c."]}, "run_times": {"this_property": ["r²SCAN single point with independent-particle optics (10 atoms, 294 k-points, 147-point k-mesh for the optics, 137 bands, k·p interpolation between the k-points): 85 s on 4 vCPUs (AMD EPYC)."]}}